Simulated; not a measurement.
{"formula": "La2Co3Si", "space_group": "R-3m", "property": "magnetic moments under pressure", "method": {"name": "r²SCAN, from cells of slightly less and more volume with the shape and atoms relaxed, at 0 K", "program": "dft", "known_error": "In our tests of r²SCAN on three strongly magnetic metals, the net moment's fall with pressure was within 12% of the measured one in two of them, but three times too small in YFe₂, and in 29 crystals whose d ln m/d ln V was 1 or more, another meta-GGA found no magnetic order in half, and typically differed by a factor of two in the rest."}, "notes": ["The remaining notes are on the crystal's structure and ground state.", "r²SCAN puts the magnetic metals Cr, Fe and Co too low in energy beside many of their compounds, so one that has been made can seem unstable, most of all where that element is among its competing phases."], "caution": "Some of these results are doubtful; see the notes after them.", "values": {"log_moment_slope_with_log_volume": 9.57, "hydrostatic_bulk_modulus_GPa": 82.0}, "structure": {"cell": {"a": 5.521, "c": 11.305}, "sites": [["La", "6c", 0, 0, 0.3629], ["Co", "9d", 0.5, 0, 0.5], ["Si", "3a", 0, 0, 0]], "relaxed_in": "r²SCAN", "starting_structure": "a guess, made by putting other elements into a known structure and scaling its cell"}, "ground_state": {"method": "r²SCAN", "program": "dft", "energy_above_hull_meV_per_atom": 223, "magnetic_order": "ferrimagnetic", "kind_of_order_is_decided_in_this_method": false}, "notes_on_the_results": {"notes": ["With 2% less and more volume (steps of 0.02 in ln V), and the shape and atoms relaxed, in the same magnetic order, the pressure changes by +1.73 and −1.55 GPa, which is a bulk modulus of 82.0 GPa. Each 1% of volume changes a by 0.37% and c by 0.26%.", "The integral of the spin density's size, which is 0.40 μB per atom, changes by −19.83% when squeezed and by +18.46% when stretched, so d ln m/d ln V is 9.57. The net moment changes by −0.092 and +0.087 μB per formula unit.", "Its elastic constants didn't settle whether the structure is mechanically stable, and these results are for it with its symmetry kept.", "The remaining notes are on the crystal's structure and ground state.", "DFT often gives a metal weak moments that the real one lacks, so this one's may not be real.", "In its magnetic order, a distortion strains the crystal by up to 1.0%, which is averaged out in the structure that is given."]}, "run_times": {"this_property": ["r²SCAN relaxation in a fixed cell, 9 runs (6 atoms, 891 k-points, spin-polarised): from 21 s (3 steps) to 37 s (4 steps) on 16 vCPUs, summing to 4.3 min."]}}